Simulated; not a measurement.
{"formula": "Li3N", "space_group": "P6/mmm", "property": "the gap and the moments in HISS, a hybrid with two range separations", "method": {"name": "a middle-range hybrid, starting from the crystal as relaxed in r²SCAN", "program": "dft", "run_in": "HISS", "in_general": "HISS has exact exchange only at middle range (Lucero et al., 2012). Spin–orbit coupling and zero-point motion are left out. Allowing for those, in our tests it usually beat HSE06 in main-group semiconductors above 1.5 eV (tetrahedral ones mostly within 0.3), copper and silver halides, and wide-gap ionic crystals, though there it stays too narrow. Narrower gaps were too wide, and transition-metal oxides' by up to 3 eV. The DFT code gives the levels and the moments, and our own scripts find the band edges among them.", "caveats": ["The authors of HISS fitted its three parameters partly to the band gaps of a small set of solids, and this crystal may have been among them."]}, "notes": ["The DFT code calculated the crystal as relaxed in r²SCAN, with no atom moved, in HISS, which has exact exchange only at middle range, on PBE: at most 36%, where two electrons are 0.8 Å apart, and none where they meet or are far apart."], "values": {"band_gap_by_HISS_in_eV": 2.57, "excess_of_the_least_direct_gap_over_the_band_gap_by_HISS_in_eV": 0.24}, "structure": {"cell": {"a": 3.61, "c": 3.856}, "sites": [["Li", "1a", 0, 0, 0], ["Li", "2d", "1/3", "2/3", 0.5], ["N", "1b", 0, 0, 0.5]], "relaxed_in": "r²SCAN", "starting_structure": "a measured one from the Crystallography Open Database"}, "notes_on_the_results": {"notes": ["Band gap (HISS): 2.57 eV, indirect, from A to L. The least direct gap is 2.81 eV, at Γ. r²SCAN's own gap is 1.48 eV, from A to Γ, and its least direct gap is 1.69 eV."]}, "run_times": {"this_calculation": ["HISS single point with band energies (4 atoms, 448 k-points, bands at 4 k-points): 29 s on 16 vCPUs (AMD EPYC)."]}}